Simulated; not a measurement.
{"formula": "CsLiHgS2", "space_group": "Cmme", "property": "point defect", "of": {"defect": "Li vacancy"}, "method": {"name": "r²SCAN+rVV10 supercell at one k-point, searched from several starting structures in PBEsol, corrected for its size, and set against HSE06's band edges", "program": "VASP 6.6.1, with our DFT code for the band edges and the permittivity, and pydefect 0.10.1 for the correction"}, "notes": ["Charges from +3 to −1 were calculated, in a supercell of 50 atoms whose images lie 9.9 Å apart. There, at one mean-value k-point, away from Γ, VASP relaxed 16 defect structures with PBEsol, and then, with r²SCAN+rVV10, the best at each charge that the defect held. A relaxation stops, often at its first step in the second functional, once it is predicted to gain under 4 meV more in the first or 8 meV in the second, and that gain is counted. One that runs out of steps may have up to 50 meV left. The size correction (after Kumagai and Oba) uses a static permittivity of 7.2 to 9.1 by axis.", "The remaining notes are on the crystal's structure and ground state.", "The gap in r²SCAN+rVV10 is typically 20 to 30% too narrow, by our tests.", "With spin–orbit coupling a gap in r²SCAN+rVV10 is usually too narrow, so it needn't be nearer the real one than the gap without."], "caution": "Some of these results are doubtful; see the notes after them.", "structure": {"cell": {"a": 6.146, "b": 14.265, "c": 6.137}, "sites": [["Cs", "4g", 0, 0.25, 0.26], ["Li", "4a", 0.25, 0, 0], ["Hg", "4d", 0, 0, 0.5], ["S", "8m", 0, 0.1057, 0.7886]], "relaxed_in": "r²SCAN+rVV10", "starting_structure": "a guess, made by putting other elements into another crystal's structure, and relaxing or resizing it with learned potentials"}, "values": {"host_band_gap_eV": 3.49, "stable_charges": [3, 1, -1], "further_charges_may_be_stable": true, "transition_levels": [{"charges": "+3/+1", "above_valence_band_eV": 0.05, "below_conduction_band_eV": 3.45}, {"charges": "+1/-1", "above_valence_band_eV": 0.9, "below_conduction_band_eV": 2.59}], "formation_energy_with_fermi_level_at_valence_band_top_eV": {"+3": 0.47, "+2": 0.72, "+1": 0.56, "-1": 2.37}, "formation_energy_with_fermi_level_in_mid_gap_eV": 0.62, "growth_for_these_energies": {"favours_the_defect": "most", "chemical_potentials_from_elements_at_0_K_eV": {"Li": -2.23}, "in_equilibrium_with": ["solid Cs₂Hg₃S₄ from the Materials Project", "solid Cs₂S₃ from the Materials Project", "solid Cs₂S₅ from the Materials Project"]}, "opposite_growth": {"chemical_potentials_from_elements_at_0_K_eV": {"Li": -1.79}, "in_equilibrium_with": ["elemental Hg", "solid Li₂S from the Materials Project", "solid Cs₂HgS₂ (structure by analogy)"], "adds_to_formation_energy_eV": 0.43}}, "ground_state": {"method": "r²SCAN+rVV10", "program": "our DFT code", "energy_above_hull_meV_per_atom": 0, "magnetic_order": "none"}, "notes_on_the_results": {"notes": ["Aligned by the mean electrostatic potential, HSE06's valence-band top lies 0.43 eV below r²SCAN+rVV10's, and its conduction-band bottom 0.18 eV above r²SCAN+rVV10's, whose gap is 2.88 eV with the supercell's settings. These values leave out spin–orbit coupling, which narrows the ground state's gap by 0.20 eV. Unless it is said below, a deep level stays put while those edges move, so its depth changes by that edge's shift.", "The level (+3/+1) takes more than one electron at once (negative U), and there the charge +2 lies 0.20 eV higher. The level (+1/−1) takes more than one electron at once, but there the charge 0 lies 0.03 eV higher with its hole self-trapped (and its self-interaction taken out), so near that a negative U isn't shown.", "At a charge of −1, its 4 nearest S (at first 2.51 Å away) move about 0.25 Å outwards. At a charge of +1, one S atom nearby moves 1.0 Å towards the site, and then has 1 S at 2.10 Å, 1 Hg at 2.40 Å and 1 Li at 2.45 Å, while one other S atom moves 1.0 Å towards the site. At a charge of +3, one S atom nearby moves 1.0 Å towards the site, and then has 1 S at 2.11 Å, 1 Li at 2.39 Å and 1 Hg at 2.40 Å, while 3 other S atoms move 0.9 to 1.0 Å towards the site, and 4 atoms have between them formed 2 S–S bonds of 2.11 Å.", "The following capture's numbers are only for information, and aren't settled, since one of its two states is never stable. At a charge of 0 the defect can capture an electron from the conduction-band bottom, which frees 2.62 eV. The atoms then move, by 8.1 amu^½ Å in mass-weighted distance, and give 0.94 eV to phonons, so the emission peaks at 1.68 eV. Of that relaxation, 0.18 eV is the correction for the cell's size, mostly for the ions' polarisation beyond it. The motion and its forces are only those within the cell. By the forces that set off that motion, the phonons' mean energy is 21 meV, and so the Huang–Rhys factor is 44. That makes the band 0.33 eV wide at half its height in the cold, and 0.53 eV at 300 K. The two states' parabolas cross 0.76 eV up, which is the classical barrier to capture without light. Any error in HSE06's gap passes into these energies. This capture is at the level (0/−1), 0.87 eV above the valence-band top and 2.62 eV below the conduction-band bottom. That isn't among the levels above, since the state at a charge of 0 misses being stable by 0.03 eV where it comes nearest. In that state the hole traps itself. It is shared by two S, which close from 4.33 to 3.27 Å and hold 43% of its orbital each.", "That near the valence-band top, and at so high a charge, (+3/+1) may not lie in the gap at all, given the error of the correction for the cell's size.", "With the Fermi level at the valence-band top, the formation energy is 1.50 eV at a charge of 0. By these runs that charge is never stable.", "With the Fermi level less than 1.13 eV below the conduction-band bottom its energy is below zero, so it would form until it had pushed the Fermi level back.", "The size correction reaches 1.8 eV, so the energy at a charge of +3 is less sure. The level (+3/+1) lies inside r²SCAN's own valence band, and would leave the gap if it moved with that edge to HSE06's. By this method, the last hole at a charge of +3 is bound hardly more deeply, if at all, than one that traps itself in the perfect crystal, which gains 0.19 eV with its self-interaction avoided. So it may belong or pass to the host, and that charge may not be stable. Only the nearest neighbours are listed, so longer bonds may be left out. HSE06 often makes so wide a gap too narrow, by a few tenths of an eV or, in the widest, by over 2 eV, so levels may lie further from one edge or both than is given, and one just inside the true gap may be missed. The edges' error also passes into the formation energies of charged states, and of those with a shallow or localised carrier.", "The remaining notes are on the crystal's structure and ground state.", "Learned potentials relaxed some other structures of this formula and put them higher, and DFT didn't calculate them, so one may still be lower."], "on_the_method": {"known_error": "This sort of defect wasn't checked systematically, but donors' levels deeper than 0.1 eV were 0.4 eV from measured ones on average, and anion vacancies' 0.6 eV; formation energies were 0.5 eV off for Schottky and Frenkel pairs, nearly all in halides, and a like calculation of neutral oxygen vacancies was 0.8 eV off."}}, "run_times": {"this_property": ["Our DFT code, r²SCAN single point, 2 runs (10 atoms): 8 s (36 k-points) and 15 s (144 k-points) on 4 vCPUs (Intel Xeon).", "Our DFT code, r²SCAN single point with band energies, 4 runs (10 atoms): from 5 s (90 k-points, bands at 4 k-points) to 22 s (36 k-points, bands at 64 k-points) on 4 vCPUs, summing to 54 s.", "Our DFT code, HSE06 single point with band energies (10 atoms, 36 k-points, bands at 4 k-points): 46 s on 16 vCPUs (AMD EPYC).", "Our DFT code, r²SCAN DFPT Γ-point phonons, permittivity and Born charges with their ground state (10 atoms, 36 k-points, further k-points of its own for the field's response): 15 s on 16 vCPUs (AMD EPYC).", "pydefect, finite-size charge corrections, 22 runs: 2 to 5 s each on 4 vCPUs, summing to 49 s.", "Its runs, timed or not, include those on the perfect crystal, and any on an element, but not those behind its hull of competing phases."]}}